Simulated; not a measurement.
{"formula": "NH4NaPO3F·H2O", "space_group": "Pc", "property": "relaxed structure and formation energy", "method": {"name": "r²SCAN+rVV10", "program": "dft", "known_error": "On layered crystals in our tests, it missed measured formation enthalpies by 0.08 eV per atom and volumes by 1.9% on average. Its competing phases and elements may have used one too. Put on one zero, their energies agreed within 0.13 meV per atom in nine of ten, but about one magnetic run in fifty ended in another state."}, "notes": ["The hull is built from a list of measured and predicted phases of these elements, in the same method. Most of those were relaxed by a learned potential and then loosely by DFT, which in a few left the potential's cell as it was.", "The formation energy leaves out zero-point energy, which matters with so much hydrogen, and in our tests those of compounds rich in N–H bonds lay 0.06 to 0.19 eV per atom below their measured enthalpies.", "A label such as O1 counts that element's sites, in the structure's order.", "Our list of phases has no other structure of this formula, so none was compared.", "The gap in r²SCAN+rVV10 is typically 20 to 30% too narrow, by our tests."], "values": {"formation_energy_eV_per_atom": -1.519, "energy_above_hull_meV_per_atom": 18, "cohesive_energy_eV_per_atom": 4.07, "band_gap_eV": 5.62, "gap_is_direct": true, "least_direct_gap_eV": 5.62, "density_g_per_cm3": 2.02, "volume_Å3_per_atom": 9.22, "magnetic_order": "none", "dimensions_of_bonding": 2, "is_polar": true, "nearest_neighbours_Å": {"O–H": 0.97, "N–H": 1.03, "P–O": 1.51, "P–F": 1.61, "Na–O": 2.27}, "neighbours": {"Na": "5 O (4 at 2.27 to 2.34 and 1 at 2.65 Å) and 1 F at 2.38 Å [NaO₅F octahedron, uneven bonds, angles 61 to 101°]", "P": "3 O (2 at 1.51 and 1 at 1.52 Å) and 1 F at 1.61 Å", "O1": "1 P at 1.51 Å and 2 Na at 2.32 and 2.65 Å", "O2": "2 H at 0.97 and 0.98 Å (102° apart) and 1 Na at 2.34 Å", "O3": "1 P at 1.52 Å", "O4": "1 P at 1.51 Å and 2 Na at 2.27 and 2.33 Å", "N": "4 H (2 at 1.03 and 2 at 1.04 Å)", "H1, H2, H5 and H6": "1 N at 1.03 to 1.04 Å, facing 1 O at 1.78 to 1.95 Å (N–H···O 171 to 172°)", "H3 and H4": "1 O at 0.97 to 0.98 Å, facing 1 O at 1.80 to 1.90 Å (O–H···O 156 to 166°)", "F": "1 P at 1.61 Å and 1 Na at 2.38 Å"}, "shortest_distances_of_other_pairs_Å": {"Na–P": 2.96, "Na–Na": 3.87}, "lowest_mixture_of_other_formulas": [{"formula": "NH4H2PO4", "space_group": "Fdd2", "share_of_atoms": 0.857, "formation_energy_eV_per_atom": -1.296, "structure_is_from": "the Materials Project"}, {"formula": "NaF", "space_group": "Fm-3m", "share_of_atoms": 0.143, "formation_energy_eV_per_atom": -2.981, "structure_is_from": "the Materials Project"}], "energy_above_that_mixture_meV_per_atom": 18}, "measured": ["Measured at 299 K: a = 4.940 Å, b = 9.017 Å, c = 7.763 Å and β = 128.78° (Fábry et al., Acta Crystallographica E, 2007; COD 2212471). The relaxed volume is 4.3% smaller. In the measured cell, the relaxed fractional coordinates put every atom but H within 0.07 Å of its measured place, and every H within 0.25 Å. A measured place of H is often rough, above all where it was found with X-rays, which hardly see H and put it too near the atom that it is bonded to.", "Measured: volume 9.63 Å³/atom (299 K, diffraction)."], "structure": {"cell": {"a": 4.842, "b": 8.878, "c": 7.623, "beta": 128.04}, "sites": [["Na", "2a", 0, 0.0394, 0], ["P", "2a", 0.3959, 0.2195, 0.5108], ["O", "2a", 0.067, 0.1735, 0.2853], ["O", "2a", 0.3378, 0.2222, 0.9889], ["O", "2a", 0.4387, 0.3883, 0.5517], ["O", "2a", 0.471, 0.128, 0.7024], ["N", "2a", 0.8935, 0.4476, 0.0109], ["H", "2a", -0.0213, 0.3527, 0.1092], ["H", "2a", 0.1039, 0.494, 0.5415], ["H", "2a", 0.3513, 0.1976, 0.8692], ["H", "2a", 0.5797, 0.2092, 0.1217], ["H", "2a", 0.7329, 0.4155, 0.8447], ["H", "2a", 0.7461, 0.4863, 0.5376], ["F", "2a", 0.7088, 0.1771, 0.5]], "relaxed_in": "r²SCAN+rVV10", "before_relaxation": {"source": "a measured one from the Crystallography Open Database", "space_group": "Pc", "cell": {"a": 4.94, "b": 9.017, "c": 7.763, "beta": 128.78}, "sites": [["Na", "2a", 0, 0.0414, 0], ["P", "2a", 0.3945, 0.2188, 0.5076], ["O", "2a", 0.0678, 0.1725, 0.2859], ["O", "2a", 0.3415, 0.2228, 0.9918], ["O", "2a", 0.4393, 0.3843, 0.5433], ["O", "2a", 0.4689, 0.1344, 0.6984], ["N", "2a", 0.8985, 0.4532, 0.0073], ["H", "2a", 0.0015, 0.378, 0.1216], ["H", "2a", 0.0975, 0.496, 0.5376], ["H", "2a", 0.3335, 0.207, 0.8876], ["H", "2a", 0.5385, 0.212, 0.1006], ["H", "2a", 0.7406, 0.418, 0.8557], ["H", "2a", 0.7705, 0.478, 0.5286], ["F", "2a", 0.699, 0.1732, 0.4996]]}}, "notes_on_the_results": {"notes": ["DFT reaches this structure both by itself and after a learned potential has taken the relaxation's first steps. No distortion of lower symmetry was looked for, except any that an order of spins or orbitals brings, so the crystal may be unstable against one.", "Through its 5 O and 1 F, Na shares an edge with 1 P, and corners with 4 Na (Na–O–Na 102 to 119°) and 3 P. Through its 3 O and 1 F, P shares an edge with 1 Na, and corners with 3 Na. That count leaves out N.", "The strongest bonds, judged by their lengths, form layers and separate NH₄ groups, and the shortest contact between those is O–H at 1.78 Å. Between atoms other than H it is O–N at 2.81 Å.", "The formation energy is relative to bcc Na, black P (measured enthalpies usually start from red P or else from white P, which lies higher), O₂ molecules, N₂ molecules, H₂ molecules and F₂ molecules.", "No moments survive from a start with parallel spins.", "The band gap is direct, at Γ."]}, "run_times": {"relaxation_and_ground_state": ["The learned potential PET-MAD, first guess at the structure, which DFT may not use (28 atoms): 30 s on 4 vCPUs (AMD EPYC).", "r²SCAN+rVV10 single point, 2 runs (28 atoms, 36 k-points, spin-polarised): 11 to 12 s each on 16 vCPUs (AMD EPYC).", "r²SCAN+rVV10 relaxation, 4 runs (28 atoms): from 12 s (24 k-points, 8 steps) to 22 s (36 k-points, 9 steps) on 16 vCPUs (AMD EPYC), summing to 60 s.", "r²SCAN+rVV10 single point with band energies (28 atoms, 36 k-points, bands at 108 k-points): 16 s on 16 vCPUs (AMD EPYC).", "r²SCAN+rVV10 single point with band energies (28 atoms, 36 k-points, bands at 5 k-points): 14 s on 4 vCPUs (AMD EPYC).", "Together these used 29 vCPU-minutes."]}}